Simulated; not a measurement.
{"formula": "CdMoTeO6", "space_group": "P-42_1m", "property": "an insulator's gap by self-consistent GW, the same whatever the starting functional", "method": {"name": "QSGW, starting from the crystal as relaxed in r²SCAN+rVV10", "program": "VASP 6.6.1; our DFT code", "as_run": ["QSGW, by VASP on top of our DFT code's G₀W₀, on the structure that r²SCAN+rVV10 relaxed in our DFT code, without spin–orbit coupling or phonons. Starting from HSE06, the levels and orbitals are iterated in both G and the screening."], "by_quantity": ["band gap, least direct gap: QSGW"], "in_general": "Quasiparticle self-consistent GW iterates the levels and orbitals until they reproduce themselves, so it doesn't depend on the starting functional. Its screening lacks the attraction between electrons and holes and is too weak, so its gaps were 0.55 eV wider than measured ones on average over 154 crystals (Großmann and colleagues, 2025). Spin–orbit coupling and phonons, which both narrow gaps, are left out. Our DFT code calculates the first step and VASP the further cycles. Our own scripts extrapolate the first step in plane waves and k-points, add the cycles' change, corrected for their coarse mesh, and interpolate onto denser bands."}, "notes": ["QSGW, by VASP on top of our DFT code's G₀W₀, on the structure that r²SCAN+rVV10 relaxed in our DFT code, without spin–orbit coupling or phonons. Starting from HSE06, the levels and orbitals are iterated in both G and the screening."], "values": {"band_gap_by_QSGW_in_eV": 5.74, "least_direct_gap_by_QSGW_in_eV": 5.85}, "structure": {"cell": {"a": 5.261, "c": 8.991}, "sites": [["Cd", "2a", 0, 0, 0], ["Mo", "2c", 0, 0.5, 0.3155], ["Te", "2c", 0, 0.5, 0.7383], ["O", "4e", 0.1821, 0.6821, 0.4321], ["O", "4e", 0.2823, 0.7823, 0.7869], ["O", "4e", 0.306, 0.806, 0.1258]], "relaxed_in": "r²SCAN+rVV10", "starting_structure": "a measured one from the Crystallography Open Database"}, "notes_on_the_results": {"notes": ["Band gap by QSGW: 5.74 eV, indirect, from A to R. The least direct gap is 5.85 eV, at R. In r²SCAN+rVV10 the valence-band top lies elsewhere, at a point near k = (0.21, 0, 0.5). Here k is in the reciprocal axes of the conventional cell.", "Between the two edge states HSE06 gives a gap of 4.33 eV, one step of GW from it gives 5.32 and QSGW gives 5.74.", "Spin–orbit coupling narrows r²SCAN's gap by 0.02 eV, which isn't included."], "on_the_method": {"caveats": ["The numerical error is about ±0.22 eV, its largest part from the last cycles' scatter."], "uncertainty_of_the_calculation": {"band gap": "0.22 eV"}}}, "run_times": {"this_calculation": ["Our DFT code, G₀W₀@HSE06 quasiparticle energies with their ground state (18 atoms, 8 k-points, 651 bands, 100 eV screening cutoff): 1.7 min on 4 vCPUs (AMD EPYC).", "Our DFT code, G₀W₀@HSE06 quasiparticle energies with their ground state (18 atoms, 32 k-points, 651 bands, 100 eV screening cutoff): 4.0 min on 16 vCPUs (Intel Xeon).", "Our DFT code, G₀W₀@r²SCAN quasiparticle energies with their ground state, 3 runs (18 atoms, 4 k-points): from 16 s (651 bands, 100 eV screening cutoff) to 68 s (1,284 bands, 165 eV screening cutoff) on 4 vCPUs (AMD EPYC), summing to 1.9 min.", "Our DFT code, G₀W₀@r²SCAN quasiparticle energies with their ground state (18 atoms, 4 k-points, 2,455 bands, 260 eV screening cutoff): 52 s on 16 vCPUs (AMD EPYC).", "Our DFT code, r²SCAN+rVV10 single point with band energies (18 atoms, 36 k-points, bands at 3 k-points): 9 s on 4 vCPUs (AMD EPYC).", "Our DFT code, r²SCAN single point, 2 runs (18 atoms): 18 s (36 k-points) and 24 s (150 k-points) on 4 vCPUs (AMD EPYC).", "Our DFT code, r²SCAN single point with band energies, 4 runs (18 atoms, 36 k-points): from 9 s (bands at 3 k-points) to 32 s (bands at 45 k-points) on 4 vCPUs (AMD EPYC), summing to 81 s.", "Our DFT code, r²SCAN+SOC single point with band energies (18 atoms, 36 k-points, with a search for the band edges over many further k-points): 16 s on 16 vCPUs (AMD EPYC)."]}}